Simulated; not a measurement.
{"formula": "MnCu6Zn5", "space_group": "Immm", "property": "plasma frequency and Fermi velocity", "method": {"name": "r²SCAN", "program": "The DFT code and BoltzTraP2 26.3.1", "known_error": "In our tests on 28 metals, its plasma frequencies missed the measured ones by 13% in the median and were mostly too high, most of all in the magnets Fe and FeSn, at 1.7 and 2.6 times the measured."}, "notes": ["BoltzTraP2 interpolated the bands from 4232 irreducible k-points. The sums over the Fermi surface are at 300 K, without spin–orbit coupling. The plasma frequency is Drude's, unscreened. All electrons are taken to have one mean free path λ, which isn't calculated. Correlations that make electrons heavier are left out.", "These are the figures of the magnetic order that is given, and can change much with that order.", "The remaining notes are on the crystal's structure and ground state.", "r²SCAN can give a metal moments that are too large, or that the real one lacks, and can choose the wrong order."], "caution": "The crystal's structure or ground state is in some doubt; see the notes after the results.", "values": {"plasma_frequency_eV": 7.2, "rms_fermi_velocity_1e5_m_per_s": 9.77, "resistivity_times_mean_free_path_1e-16_ohm_m2": 9.86, "lowest_plasma_frequency_eV": 6.61, "highest_plasma_frequency_eV": 7.61, "resistivity_times_mean_free_path_along_best_axis_1e-16_ohm_m2": 8.72, "resistivity_times_mean_free_path_along_worst_axis_1e-16_ohm_m2": 11.6, "spin_polarisation_of_current_percent": 39}, "structure": {"cell": {"a": 4.135, "b": 5.908, "c": 12.373}, "sites": [["Mn", "2a", 0, 0, 0], ["Cu", "4h", 0, 0.2417, 0.5], ["Cu", "8l", 0, 0.2546, 0.1699], ["Zn", "2d", 0.5, 0, 0.5], ["Zn", "4i", 0, 0, 0.3327], ["Zn", "4j", 0.5, 0, 0.1614]], "relaxed_in": "r²SCAN", "starting_structure": "a calculated one from the Alexandria database"}, "ground_state": {"method": "r²SCAN", "program": "dft", "energy_above_hull_meV_per_atom": 18, "magnetic_order": "ferromagnetic", "kind_of_order_is_decided_in_this_method": false}, "notes_on_the_results": {"notes": ["The plasma frequency is 7.61 eV along a, 7.35 along b and 6.61 along c, with a root mean square of 7.20.", "The resistivity times λ is 8.72 × 10⁻¹⁶ Ω m² along a, 9.65 along b and 11.6 along c, with a harmonic mean of 9.86.", "The mean plasma frequency is 6.00 eV for the majority spin and 3.97 eV for the minority spin, which add in squares. In these sums the two spins have 0.13 and 0.14 states per eV and atom, with root-mean-square velocities of 11.8 and 7.47 × 10⁵ m/s. With one relaxation time, the current's spin polarisation is 39%, in favour of the majority spin.", "The remaining notes are on the crystal's structure and ground state.", "The crystal's relaxation moved far from the starting structure.", "The magnetic order is undecided, since the lowest states are too close to rank with confidence."]}, "run_times": {"this_property": ["r²SCAN single point with band energies, 22 runs (12 atoms, 560 k-points, spin-polarised): from 21 s (bands at 93 k-points) to 89 s (bands at 320 k-points) on 16 vCPUs, summing to 18 min.", "BoltzTraP2, band interpolation and Boltzmann transport, 4 runs (12 atoms, 15 bands): from 22 s (578 irreducible k-points) to 27 s (1,634 irreducible k-points) on 4 vCPUs (AMD EPYC), summing to 1.7 min.", "BoltzTraP2, band interpolation and Boltzmann transport (12 atoms, 15 bands, 4,232 irreducible k-points): 66 s on 32 vCPUs (Intel Xeon).", "Together these used 5.4 vCPU-hours."]}}